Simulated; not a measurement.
{"formula": "C12H10CuN2O8", "space_group": "P-1", "property": "electric field gradients and quadrupole couplings", "method": {"name": "r²SCAN+rVV10", "program": "dft", "known_error": "In our tests on 74 crystals, none a known magnet or with a U, 83 quadrupole couplings lay typically 10% from the measured ones, but small ones can be far off, and in four salts with nearly degenerate d orbitals Fe's Mössbauer splittings were mostly 1.6 to 3 times too large."}, "notes": ["The gradients are for atoms at rest. Vzz is the tensor's principal value of largest size. A coupling is the size of eQVzz/h, for the isotope's tabulated quadrupole moment Q (Stone, IAEA, INDC(NDS)-0833, 2021). A site's number counts its element's sites in the structure's order.", "The gradients are those of the magnetic state, whose order, uneven filling of the orbitals or slight distortion can give a site a gradient or an asymmetry that the structure's symmetry forbids. Where it makes a site's atoms differ, the largest is given. An NQR line leaves out the hyperfine field of that order, which would split it.", "Our tests had no ²H, and no ¹⁴N in a molecule. Where water or a CH₃, NH₃ or NH₄ group turns, a measured coupling is an average, and can be far smaller.", "The remaining notes are on the crystal's structure and ground state.", "r²SCAN binds monovalent Cu in oxides too weakly against divalent Cu and the metal, by about 0.1 eV for each Cu atom in our test against measurement. So it makes Cu₂O unstable against CuO and Cu, though the real one is stable.", "Without a U, the gap in r²SCAN+rVV10 of a compound with moments on an open d shell can be several times too narrow.", "r²SCAN+rVV10 can choose the wrong magnetic order, or give one to a crystal that really has none."], "caution": "Some of these results are doubtful; see the notes after them.", "structure": {"cell": {"a": 4.683, "b": 9.13, "c": 14.312, "alpha": 88.68, "beta": 82.49, "gamma": 75.4}, "sites": [["N", "2i", 0.1678, 0.1387, 0.3358], ["N", "2i", 0.3335, 0.6521, 0.779], ["H", "2i", 0.1009, 0.2678, 0.4084], ["H", "2i", 0.1148, 0.7981, 0.2688], ["H", "2i", 0.1972, 0.0581, 0.9617], ["H", "2i", 0.2761, 0.3324, 0.6809], ["H", "2i", 0.2972, 0.6593, 0.067], ["H", "2i", 0.3716, 0.1665, -0.0002], ["H", "2i", 0.3393, 0.5994, 0.4408], ["H", "2i", 0.4383, 0.1139, 0.5393], ["H", "2i", 0.4101, 0.3802, 0.011], ["H", "2i", 0.4704, 0.1705, 0.8486], ["Cu", "2i", 0.1205, 0.7613, 0.893], ["C", "2i", 0.0211, 0.4936, 0.8428], ["C", "2i", 0.071, 0.014, 0.3359], ["C", "2i", 0.1738, 0.9932, 0.5897], ["C", "2i", 0.1956, 0.8991, 0.2692], ["C", "2i", 0.2462, 0.525, 0.7671], ["C", "2i", 0.3415, 0.3988, 0.3667], ["C", "2i", 0.3565, 0.4321, 0.6885], ["C", "2i", 0.3848, 0.1632, 0.2714], ["C", "2i", 0.423, 0.9178, 0.2029], ["C", "2i", 0.435, 0.5303, 0.3784], ["C", "2i", 0.4669, 0.3052, 0.2846], ["C", "2i", 0.4755, 0.9489, 0.8005], ["O", "2i", 0.0743, 0.6209, 0.1606], ["O", "2i", 0.064, 0.407, 0.0902], ["O", "2i", 0.1435, 0.3648, 0.432], ["O", "2i", 0.2099, 0.1168, 0.0174], ["O", "2i", 0.2629, 0.1181, 0.5902], ["O", "2i", 0.2648, 0.9362, 0.8663], ["O", "2i", 0.2838, 0.8878, 0.5328], ["O", "2i", 0.4084, 0.6965, 0.0114]], "relaxed_in": "r²SCAN+rVV10", "starting_structure": "a measured one from the Crystallography Open Database"}, "values": {"sites": {"N1": {"Vzz_1e21_V_per_m2": -8.58, "asymmetry": 0.15, "isotope": "14N", "quadrupole_coupling_size_MHz": 4.24, "highest_NQR_line_MHz": 3.35}, "N2": {"Vzz_1e21_V_per_m2": -5.36, "asymmetry": 0.09, "isotope": "14N", "quadrupole_coupling_size_MHz": 2.65, "highest_NQR_line_MHz": 2.05}, "H1": {"Vzz_1e21_V_per_m2": 1.85, "asymmetry": 0.24, "isotope": "2H", "quadrupole_coupling_size_MHz": 0.128, "highest_NQR_line_MHz": 0.104}, "H2": {"Vzz_1e21_V_per_m2": 2.79, "asymmetry": 0.04, "isotope": "2H", "quadrupole_coupling_size_MHz": 0.193, "highest_NQR_line_MHz": 0.147}, "H3": {"Vzz_1e21_V_per_m2": 3.17, "asymmetry": 0.16, "isotope": "2H", "quadrupole_coupling_size_MHz": 0.219, "highest_NQR_line_MHz": 0.173}, "H4": {"Vzz_1e21_V_per_m2": 2.82, "asymmetry": 0.04, "isotope": "2H", "quadrupole_coupling_size_MHz": 0.195, "highest_NQR_line_MHz": 0.148}, "H5": {"Vzz_1e21_V_per_m2": 2.87, "asymmetry": 0.12, "isotope": "2H", "quadrupole_coupling_size_MHz": 0.198, "highest_NQR_line_MHz": 0.155}, "H6": {"Vzz_1e21_V_per_m2": 3.38, "asymmetry": 0.15, "isotope": "2H", "quadrupole_coupling_size_MHz": 0.234, "highest_NQR_line_MHz": 0.184}, "H7": {"Vzz_1e21_V_per_m2": 2.81, "asymmetry": 0.05, "isotope": "2H", "quadrupole_coupling_size_MHz": 0.194, "highest_NQR_line_MHz": 0.148}, "H8": {"Vzz_1e21_V_per_m2": 2.13, "asymmetry": 0.18, "isotope": "2H", "quadrupole_coupling_size_MHz": 0.147, "highest_NQR_line_MHz": 0.117}, "H9": {"Vzz_1e21_V_per_m2": 3.61, "asymmetry": 0.08, "isotope": "2H", "quadrupole_coupling_size_MHz": 0.25, "highest_NQR_line_MHz": 0.192}, "H10": {"Vzz_1e21_V_per_m2": 2.86, "asymmetry": 0.08, "isotope": "2H", "quadrupole_coupling_size_MHz": 0.198, "highest_NQR_line_MHz": 0.152}, "Cu": {"Vzz_1e21_V_per_m2": -11.7, "asymmetry": 0.32, "Vzz_axis": "at 86° to its shortest bond (to O)", "isotope": "63Cu", "quadrupole_coupling_size_MHz": 62.5, "highest_NQR_line_MHz": 31.8}, "C1": {"Vzz_1e21_V_per_m2": 3.45, "asymmetry": 0.49}, "C2": {"Vzz_1e21_V_per_m2": -1.45, "asymmetry": 0.53}, "C3": {"Vzz_1e21_V_per_m2": 3.59, "asymmetry": 0.82}, "C4": {"Vzz_1e21_V_per_m2": 3.72, "asymmetry": 0.17}, "C5": {"Vzz_1e21_V_per_m2": -1.94, "asymmetry": 0.29}, "C6": {"Vzz_1e21_V_per_m2": -3.09, "asymmetry": 0.59}, "C7": {"Vzz_1e21_V_per_m2": 3.62, "asymmetry": 0.14}, "C8": {"Vzz_1e21_V_per_m2": 1.06, "asymmetry": 0.97}, "C9": {"Vzz_1e21_V_per_m2": 2.73, "asymmetry": 0.31}, "C10": {"Vzz_1e21_V_per_m2": 2.91, "asymmetry": 0.23}, "C11": {"Vzz_1e21_V_per_m2": -1.42, "asymmetry": 0.6}, "C12": {"Vzz_1e21_V_per_m2": -2.91, "asymmetry": 0.83}, "O1": {"Vzz_1e21_V_per_m2": -12.5, "asymmetry": 0.44, "isotope": "17O", "quadrupole_coupling_size_MHz": 7.75, "highest_NQR_line_MHz": 2.24}, "O2": {"Vzz_1e21_V_per_m2": 10.1, "asymmetry": 0.52, "isotope": "17O", "quadrupole_coupling_size_MHz": 6.28, "highest_NQR_line_MHz": 1.8}, "O3": {"Vzz_1e21_V_per_m2": 13.1, "asymmetry": 0.19, "isotope": "17O", "quadrupole_coupling_size_MHz": 8.13, "highest_NQR_line_MHz": 2.42}, "O4": {"Vzz_1e21_V_per_m2": -14.4, "asymmetry": 0.56, "isotope": "17O", "quadrupole_coupling_size_MHz": 8.89, "highest_NQR_line_MHz": 2.53}, "O5": {"Vzz_1e21_V_per_m2": 12.4, "asymmetry": 0.14, "isotope": "17O", "quadrupole_coupling_size_MHz": 7.65, "highest_NQR_line_MHz": 2.29}, "O6": {"Vzz_1e21_V_per_m2": 12.2, "asymmetry": 0.26, "isotope": "17O", "quadrupole_coupling_size_MHz": 7.54, "highest_NQR_line_MHz": 2.23}, "O7": {"Vzz_1e21_V_per_m2": -12.6, "asymmetry": 0.49, "isotope": "17O", "quadrupole_coupling_size_MHz": 7.78, "highest_NQR_line_MHz": 2.24}, "O8": {"Vzz_1e21_V_per_m2": -11.5, "asymmetry": 0.92, "isotope": "17O", "quadrupole_coupling_size_MHz": 7.15, "highest_NQR_line_MHz": 1.91}}}, "ground_state": {"method": "r²SCAN+rVV10", "program": "dft", "energy_above_hull_meV_per_atom": 168, "magnetic_order": "antiferromagnetic"}, "notes_on_the_results": {"notes": ["By Löwdin's projections, Cu's d orbitals hold 9.29 electrons, and dxy + dx²−y² − (dxz + dyz)/2 − dz² is −0.58, with z along the axis of Vzz. These counts move charge from anions to cations, so they compare only between sites with like neighbours, and to about 0.03 electron. A positive imbalance makes Vzz more positive, but uneven p orbitals, which aren't counted, often outweigh it.", "Where the asymmetry is near 1, Vzz's sign and axis say little.", "The remaining notes are on the crystal's structure and ground state.", "Its volume ends 6% smaller than in the measured structure from which it began. The calculation leaves out thermal and zero-point expansion."]}, "run_times": {"this_property": ["r²SCAN+rVV10 single point with electric field gradients (66 atoms, 80 k-points, spin-polarised): 7.1 min on 16 vCPUs (Intel Xeon).", "r²SCAN+rVV10 single point (66 atoms, 80 k-points, spin-polarised): 7.0 min on 16 vCPUs (Intel Xeon).", "Together these used 3.8 vCPU-hours."]}}